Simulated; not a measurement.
{"formula": "Mg2Cu3Zn", "space_group": "P6_3/mmc", "property": "plasma frequency and Fermi velocity", "method": {"name": "r²SCAN", "program": "The DFT code and BoltzTraP2 26.3.1", "known_error": "In our tests on 28 metals, its plasma frequencies missed the measured ones by 13% in the median and were mostly too high, most of all in the magnets Fe and FeSn, at 1.7 and 2.6 times the measured."}, "notes": ["BoltzTraP2 interpolated the bands from 630 irreducible k-points. The sums over the Fermi surface are at 300 K, without spin–orbit coupling. The plasma frequency is Drude's, unscreened. All electrons are taken to have one mean free path λ, which isn't calculated. Correlations that make electrons heavier are left out."], "values": {"plasma_frequency_eV": 5.76, "rms_fermi_velocity_1e5_m_per_s": 7.12, "resistivity_times_mean_free_path_1e-16_ohm_m2": 11.7, "lowest_plasma_frequency_eV": 4.52, "highest_plasma_frequency_eV": 6.3, "resistivity_times_mean_free_path_along_best_axis_1e-16_ohm_m2": 10.4, "resistivity_times_mean_free_path_along_worst_axis_1e-16_ohm_m2": 15.5}, "structure": {"cell": {"a": 5.012, "c": 7.938}, "sites": [["Mg", "4f", "1/3", "2/3", 0.0637], ["Cu", "6h", 0.8291, 0.6582, 0.25], ["Zn", "2a", 0, 0, 0]], "relaxed_in": "r²SCAN", "starting_structure": "a calculated one from the Alexandria database"}, "ground_state": {"method": "r²SCAN", "program": "dft", "energy_above_hull_meV_per_atom": 0, "magnetic_order": "none"}, "notes_on_the_results": {"notes": ["The plasma frequency is 6.30 eV in the ab plane and 4.52 along c, with a root mean square of 5.76. On their own k-mesh, these sums have 0.36 states per eV and atom at the Fermi level.", "The resistivity times λ is 10.4 × 10⁻¹⁶ Ω m² in the ab plane and 15.5 along c, with a harmonic mean of 11.7."]}, "run_times": {"this_property": ["r²SCAN single point with band energies (12 atoms, 320 k-points, bands at 48 k-points): 24 s on 4 vCPUs (Intel Xeon).", "r²SCAN single point with band energies, 6 runs (12 atoms, 320 k-points): from 5 s (bands at 105 k-points) to 55 s (bands at 630 k-points) on 16 vCPUs, summing to 2.5 min.", "BoltzTraP2, band interpolation and Boltzmann transport, 4 runs (12 atoms): from 12 s (8 bands, 48 irreducible k-points) to 23 s (8 bands, 630 irreducible k-points) on 4 vCPUs (AMD EPYC), summing to 68 s.", "Together these used 47 vCPU-minutes."]}}